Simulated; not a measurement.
{"formula": "RbZnNpTe3", "space_group": "Cmcm", "property": "orbital make-up of the electronic states", "method": {"name": "r²SCAN+rVV10, with Löwdin's projections of the states", "program": "our DFT code", "known_error": "In our tests on 61 crystals, our DFT code and VASP agreed within 0.05 eV on a centre and 1 point on a share nine times in ten, but another choice of orbitals often changes a share by 10 to 60% of itself, and typically moves a centre by 0.1 eV, or by 0.3 for an early metal's d and 0.7 for a metal's p."}, "notes": ["Our DFT code projects the states on free atoms' orbitals, made orthogonal by Löwdin's method, and our own script averages over energy, so counts and shares are approximate.", "A shell's centre is the mean energy of the middle 80% of its filled states, over all its element's atoms, and its marks are the means around their 10% and 90% points. Its count includes its share of the bonds, so a formally empty shell has one too.", "In our tests against measurement (in arXiv:1505.05245 and arXiv:2007.11150), r²SCAN put the d states of Zn and Cd 1.6 to 3.2 eV too high.", "Energies are from the valence-band top, and states are counted down to −12 eV, or −17 for Rb 4p, Zn 3d, Np 6d, Te 5s and Te 5p. A shell may have gaps between its marks, so its centre is a mean and needn't be a level. Weight in a distant band can pull a mark far out, and the centre too.", "In reality the 5f states of Np are much changed by spin–orbit coupling and by correlation, which are left out, so their figures are only a rough guide.", "The shares of the highest filled and the lowest empty state are means over any states that are degenerate with them. Those within 0.3 eV can differ, since a flatter band nearby can outweigh that state.", "The rest of the states lies in shells that aren't named, such as most elements' outer s, or in no orbital, as between the atoms. Most metals' empty p shells aren't projected on, so their neighbours' counts and shares take in part of that weight.", "The d shell of Np is wide enough to take in part of the neighbours' states, so its weight in the filled states can be too high.", "These states are calculated without spin–orbit coupling, which would split Rb 4p and Te 5p, and could mix or swap the make-up of the band edges.", "The remaining notes are on the crystal's structure and ground state.", "A partly filled 5f shell has several states in r²SCAN, and a calculation can end in one that is up to 0.1 eV per atom above the lowest, with another gap and another ranking of the magnetic orders.", "The ground state's moments on neptunium are the spins alone, without the orbital moments that spin–orbit coupling brings. The real moments on neptunium, and their order, may be quite different, or they may vanish.", "The ground state's two gaps alone don't show whether spin–orbit coupling has inverted the bands.", "With moments on an open 5f shell, the gap in r²SCAN+rVV10 was typically one to two thirds of HSE06's in our tests, both without spin–orbit coupling, which may narrow them.", "With spin–orbit coupling a gap in r²SCAN+rVV10 is usually too narrow, unless the bands are inverted, so it needn't be nearer the real one than the gap without.", "r²SCAN+rVV10 can choose the wrong magnetic order, or give one to a crystal that really has none."], "caution": "The crystal's structure or ground state is in some doubt; see the notes after the results.", "structure": {"cell": {"a": 4.466, "b": 15.872, "c": 11.874}, "sites": [["Rb", "4c", 0, 0.2539, 0.25], ["Zn", "4c", 0, 0.5397, 0.25], ["Np", "4a", 0, 0, 0], ["Te", "4c", 0, 0.9357, 0.25], ["Te", "8f", 0, 0.3687, 0.5649]], "relaxed_in": "r²SCAN+rVV10", "starting_structure": "a calculated one from the Alexandria database"}, "values": {"filled_shells": {"Rb 4p": {"electrons_per_atom": 6.0, "centre_eV": -11.93, "lower_mark_eV": -12.2, "upper_mark_eV": -11.4}, "Zn 3d": {"electrons_per_atom": 10.0, "centre_eV": -7.73, "lower_mark_eV": -7.8, "upper_mark_eV": -7.7}, "Np 6d": {"electrons_per_atom": 2.1, "centre_eV": null, "lower_mark_eV": null, "upper_mark_eV": -1.9}, "Np 5f": {"electrons_per_atom": 4.2, "centre_eV": -0.91, "lower_mark_eV": -1.9, "upper_mark_eV": -0.5}, "Te 5s": {"electrons_per_atom": 1.8, "centre_eV": -11.22, "lower_mark_eV": -12.0, "upper_mark_eV": -9.2}, "Te 5p": {"electrons_per_atom": 4.8, "centre_eV": -2.65, "lower_mark_eV": -4.4, "upper_mark_eV": -1.6}}, "shares_within_0.3_eV_of_the_valence_band_top_percent": {"Np 5f": 61, "Te 5p": 34, "Np 6d": 3, "the rest": 1}, "shares_within_0.3_eV_of_the_conduction_band_bottom_percent": {"Np 5f": 66, "Np 6d": 18, "Te 5p": 5, "the rest": 11}, "shares_of_the_highest_filled_state_percent": {"Np 5f": 57, "Te 5p": 42, "the rest": 1}, "shares_of_the_lowest_empty_state_percent": {"Np 6d": 70, "Te 5p": 9, "the rest": 21}, "other_spins_edge_below_the_valence_band_top_eV": 1.05, "other_spins_edge_above_the_conduction_band_bottom_eV": 0.27, "top_and_bottom_have_opposite_spins": false}, "ground_state": {"method": "r²SCAN+rVV10", "program": "our DFT code", "energy_above_hull_meV_per_atom": 4, "magnetic_order": "ferromagnetic", "kind_of_order_is_decided_in_this_method": false}, "notes_on_the_results": {"notes": ["Part of Np 6d lies far down, among the s bands, which pull its lower mark down to −11.1 eV, and can pull its centre too, which comes out at −3.88 eV, so neither is given as a value.", "The highest energy at which Rb 4p holds most of the states is −11.67 eV, with no empty range between that and the next filled states.", "The remaining notes are on the crystal's structure and ground state.", "The magnetic order is undecided, since the lowest states are too close to rank with confidence.", "The gap depends on the order: in r²SCAN+rVV10 and on the same k-points, another state, with opposed spins and no net moment, has a gap that is 0.06 eV wider."]}, "run_times": {"this_property": ["Our DFT code, r²SCAN+rVV10 single point with density of states (12 atoms, 147 k-points, 845-point k-mesh for the density of states, spin-polarised): 3.6 min on 16 vCPUs (Intel Xeon)."]}}